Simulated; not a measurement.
{"subject": "Diffusion of one W adatom on one layer of pseudomorphic Pd on Ru(0001)", "series": ["Adatoms on one layer of pseudomorphic Pd on Ru(0001), in which the adatom changes", "W adatoms on Ru(0001), with a pseudomorphic cap beneath them, in which the cap changes"], "substrate": "The cell has Pd₁₆Ru₄₈ and one adatom, in 10.79 × 10.79 Å at 60°, and is 21.9 Å high. It was cut from the hcp crystal (a = 2.697 Å in r²SCAN+rVV10, and r²SCAN+rVV10's c/a of 1.577), with close-packed rows along x, and its lowest 32 atoms are held. The added element's arrangement is a chosen model, begun on the sites that continue the metal's own stacking, and wasn't compared with others, such as mixed, clustered or misfitted ones. The clean slab was relaxed in each semilocal method, also from one random shake, which found nothing lower by over 0.02 eV. No other reconstruction was tried, whatever the real face does.", "method": {"r²SCAN+rVV10": "Plane-wave PAW in the DFT code, with a cutoff of 450 eV (the middle of a smooth one), 3 × 3 k-points centred on Γ, Gaussian smearing of 0.15 eV extrapolated to zero, and a dipole correction. Spin is collinear, with a free moment. Each site and saddle is converged to 0.03 eV/Å on DFT's own forces, and each saddle's DFT curvature along its path is negative or nearly zero, unless a doubt says otherwise. Forces had an SCF tolerance of 1e-6 eV an atom, which is looser than the default. Each energy had the default, and the program's search for lower electronic states.", "PBEsol": "Converged in the same way at its own lattice constant (-0.2%), with a cutoff of 420 eV. Its points began at r²SCAN+rVV10's, and it had no search of its own for other sites or paths.", "RPBE": "Converged in the same way at its own lattice constant (+1.4%), with a cutoff of 420 eV. Its points began at r²SCAN+rVV10's, and it had no search of its own for other sites or paths.", "search": "The learned potential PET-MAD-S v1.6.0, corrected to this case's 31 r²SCAN+rVV10 points, proposed the structures. From 6 unlike places it found 2 sites and traced 2 paths between sites, and 4 exchanges with one surface atom, of which DFT followed the lowest if it came within about 0.6 eV of the hops. Every energy here is DFT's, but which sites a saddle joins, and the stability of each point in other directions, rest on that corrected potential.", "left_out": "The energies have no zero-point or thermal part, and no spin–orbit coupling. The cell is neutral, and the surface has no defects but those named."}, "known_errors": ["No measurement on a strained, capped, alloyed or partly covered metal was compared. Against 87 measured barriers on flat faces, mostly of metals, r²SCAN+rVV10's median error is 26% (0.08 eV), more often too high than too low, which misses our mark of 20%. Between cases that share an adatom or a substrate and differ by over 0.1 eV, it has the right order in 169 of 186 pairs, with a mean error of 47% of the mean difference. The measurements have errors too, and those of different laboratories sometimes differ severalfold. On the 67 that all three have, the median errors are 25% in r²SCAN+rVV10, 26% in PBEsol and 19% in RPBE.", "Against 26 measured adsorption energies of metal atoms, nearly all on metals, r²SCAN+rVV10's median error is 26% (0.53 eV; always guessing the measured median gives 15%), and it binds too strongly in 21. That misses our mark of 10%.", "A harder search from other starts, begun on another potential, was made for 24 random cases of this sort. It changed none of 31 barriers by over 0.03 eV, and 2 more had a value in only one of the searches. Rearranged structures are only met by chance, and it met one over 0.1 eV below the usual search's lowest in 1 of those cases. In one its lowest site was 1.6 eV (20%) higher.", "In 15 random cases on flat metals, two more layers with a finer k-mesh and more vacuum changed barriers by a mean of 0.01 eV (2% of their mean size) and at most 0.03 eV, and adsorption energies by a mean of 0.04 eV (1% or less of their mean size) and at most 0.14 eV. In 1 case the larger cell gave no barrier. In one more the two cells' lowest sites were unlike structures, 2.8 eV apart.", "In 11 random cases on flat metals, a wider cell changed barriers by a mean of 0.01 eV (3% of their mean size) and at most 0.07 eV, and adsorption energies by a mean of 0.04 eV (1% of their mean size) and at most 0.11 eV. In one more the two cells' lowest sites were unlike structures, 1.1 eV apart."], "meanings": "An adsorption energy is from the clean slab and the free atom, and is negative where the atom binds. A barrier for hopping is the highest saddle on the lowest route that was found from the adatom's lowest site to a copy of it, less that site's energy. A structure counts as rearranged, and not as a site, if an atom of the slab has left its place, or if the adatom lies over 2 Å below where it would touch the slab from above (by covalent radii). In an exchange the adatom takes a surface atom's place, and that atom becomes the adatom. Its barrier also counts from the lowest site.", "energies_eV": {"barrier for hopping, in the easiest direction": {"r²SCAN+rVV10": 0.158, "PBEsol": 0.249, "RPBE": 0.159}, "barrier for exchange with a surface atom": {"r²SCAN+rVV10": 0.651, "PBEsol": 0.919, "RPBE": 0.49}, "adsorption energy": {"r²SCAN+rVV10": -3.865, "PBEsol": -4.809, "RPBE": -3.348}, "energy after an exchange, from the adatom's lowest site": {"r²SCAN+rVV10": -3.694}}, "agreement_between_methods": ["The barrier for hopping spans 0.091 eV among these 3 methods, or 48% of their mean size.", "The adsorption energy spans 1.461 eV among these 3 methods, or 36% of their mean size.", "Of the easiest hop and exchange, the easiest hop is lower in r²SCAN+rVV10, PBEsol and RPBE.", "They agree on the sign of each energy that more than one of them gives."], "rates_per_second": {"about": "At 25, 100, 250 and 400 °C, for crossing one copy of that saddle from the site that its barrier counts from, by transition-state theory with no tunnelling or recrossing. Every method takes r²SCAN+rVV10's prefactors, which treat the adatom alone, on a held slab, as a quantum harmonic oscillator. The prefactors haven't been checked against measurements, and an error of 0.1 eV in a barrier changes a rate 49-fold at 25 °C and 5.6-fold at 400 °C.", "hopping, in the easiest direction": {"prefactor": "1.9e12, 1.9e12, 1.9e12, 1.9e12 (from vibrations of 2.2, 2.2 and 3.4 THz at the site, and 3.0 and 3.0 THz across the saddle)", "note": "The barrier is under 3 kT from 400 °C in r²SCAN+rVV10 and RPBE. The motion is then no longer by separate hops, and the rate is only a scale.", "r²SCAN+rVV10": "4.1e9, 1.4e10, 5.7e10, 1.2e11", "PBEsol": "1.2e8, 8.2e8, 7.6e9, 2.6e10", "RPBE": "3.9e9, 1.4e10, 5.6e10, 1.2e11", "fastest_over_slowest": "35, 17, 7.5, 4.8"}, "exchange with a surface atom": {"prefactor": "1.9e12, 1.9e12, 1.9e12, 1.9e12 (assumed to be that for hopping in the easiest direction, so these rates may be tenfold off or more)", "r²SCAN+rVV10": "1.9e1, 3.1e3, 1.0e6, 2.5e7", "PBEsol": "5.6e-4, 7.4e-1, 2.7e3, 2.5e5", "RPBE": "9.9e3, 4.6e5, 3.6e7, 4.1e8", "fastest_over_slowest": "1.8e7, 6.2e5, 1.4e4, 1.6e3"}}, "routes_in_r²SCAN+rVV10": {"barrier for hopping, in the easiest direction": "Routes of this height span the whole plane. On the corrected potential one of them has 2 moves, of 1.6 and 1.6 Å, and advances by (1.4, -2.3) Å.", "barrier for exchange with a surface atom": "On the corrected potential the Pd atom that is pushed out ends 2.2 Å from where the adatom was."}, "sites_and_saddles_in_r²SCAN+rVV10": {"lowest site": {"place": "an hcp hollow (above an atom of the second layer)", "nearest_neighbours_A": "3 Pd at 2.44", "height_over_the_clean_slab's_outermost_atom_A": 1.87, "most_displaced_atom_of_the_slab": "Pd, by 0.05 Å", "adatom's_Bader_charge_e": 0.66, "adatom's_Hirshfeld_moment_muB": 2.49, "cell's_moment_muB": 2.68, "change_in_the_work_function_eV": -0.58, "atoms_around_the_adatom_A": "W 0.00 0.00 0.00; Pd 1.38 -0.80 -1.85; Pd -1.38 -0.80 -1.85; Pd 0.00 1.60 -1.85; Pd 0.00 -3.11 -1.83; Pd 2.69 1.56 -1.84; Pd -2.69 1.56 -1.84; Ru 0.00 0.00 -4.14"}, "saddle of the hop": {"energy_over_the_lowest_site_eV": 0.158, "place": "a bridge", "nearest_neighbours_A": "2 Pd at 2.38, 1 Pd at 2.66", "height_over_the_clean_slab's_outermost_atom_A": 1.84, "most_displaced_atom_of_the_slab": "Pd, by 0.25 Å", "adatom's_Bader_charge_e": 0.67, "adatom's_Hirshfeld_moment_muB": 2.34, "cell's_moment_muB": 2.47, "change_in_the_work_function_eV": -0.57, "adatom's_rough_share_of_the_motion_along_the_path": 0.69, "atoms_around_the_adatom_A": "W 0.00 0.00 0.00; Pd -0.64 -1.31 -1.89; Pd 0.81 1.21 -1.89; Pd -1.84 1.06 -1.60; Pd 2.05 -1.18 -1.70; Pd -0.58 3.47 -1.82; Pd -3.30 -1.23 -1.82; Pd 3.49 1.12 -1.82; Pd 0.77 -3.58 -1.82"}, "saddle of the exchange": {"energy_over_the_lowest_site_eV": 0.651, "nearest_neighbours_A": "1 Pd at 2.27, 2 Pd at 2.31", "height_over_the_clean_slab's_outermost_atom_A": 1.62, "most_displaced_atom_of_the_slab": "Pd, by 1.55 Å, with its neighbours 1 W at 2.27 Å", "adatom's_Bader_charge_e": 0.92, "adatom's_Hirshfeld_moment_muB": 1.1, "cell's_moment_muB": 1.06, "change_in_the_work_function_eV": -0.3, "adatom's_rough_share_of_the_motion_along_the_path": 0.24, "atoms_around_the_adatom_A": "W 0.00 0.00 0.00; Pd -1.96 -1.13 -0.23; Pd 1.43 -0.83 -1.62; Pd 0.00 1.65 -1.62; Pd -0.09 -2.98 -1.54; Pd -2.63 1.42 -1.54; Pd 2.70 1.56 -1.59; Ru -0.02 -0.01 -3.87"}, "end of the exchange": {"energy_over_the_lowest_site_eV": -3.694, "nearest_neighbours_A": "1 Pd at 2.41, 2 Ru at 2.55, 1 Ru at 2.57, 2 Pd at 2.63, 2 Pd at 2.67, 2 Pd at 2.74", "height_over_the_clean_slab's_outermost_atom_A": -0.23, "most_displaced_atom_of_the_slab": "Pd, by 2.18 Å, with its neighbours 1 W at 2.41 Å", "place": "in the place of the atom that it pushed out", "adatom's_Bader_charge_e": 1.11, "adatom's_Hirshfeld_moment_muB": 0.0, "change_in_the_work_function_eV": -0.35, "atoms_around_the_adatom_A": "W 0.00 0.00 0.00; Pd -0.01 -1.01 2.19; Ru -1.40 0.76 -1.99; Ru 1.40 0.76 -1.99; Ru 0.00 -1.63 -1.98; Pd 1.33 2.26 0.28; Pd -1.33 2.26 0.28; Pd 2.65 -0.06 0.30; Pd -2.65 -0.06 0.30; Pd 1.34 -2.38 0.26; Pd -1.34 -2.38 0.26; Ru 0.00 3.08 -2.02; Ru 2.71 -1.60 -2.01; Ru -2.71 -1.60 -2.01; Ru 0.00 -0.04 -4.07"}, "other site 1": {"energy_over_the_lowest_site_eV": 0.067, "place": "an fcc hollow (above no atom of the second layer)", "nearest_neighbours_A": "3 Pd at 2.48", "height_over_the_clean_slab's_outermost_atom_A": 1.97, "most_displaced_atom_of_the_slab": "Pd, by 0.05 Å", "adatom's_Bader_charge_e": 0.64, "adatom's_Hirshfeld_moment_muB": 2.79, "cell's_moment_muB": 3.13, "change_in_the_work_function_eV": -0.63, "atoms_around_the_adatom_A": "W 0.00 0.00 0.00; Pd -1.36 0.78 -1.92; Pd 1.36 0.78 -1.92; Pd 0.00 -1.57 -1.92; Pd 0.00 3.11 -1.94; Pd -2.70 -1.56 -1.94; Pd 2.70 -1.56 -1.94"}}, "clean_surface": {"work_function_eV": {"r²SCAN+rVV10": 5.1, "PBEsol": 5.16, "RPBE": 4.85}, "top_layer's_d_band_centre_from_the_Fermi_level_eV": {"r²SCAN+rVV10": {"Pd": -2.31}}}, "free_atom": {"moment_muB": {"r²SCAN+rVV10": 6.0, "PBEsol": 6.0, "RPBE": 6.0}, "note": "Each is that method's lowest state, while the real atom has 4 unpaired electrons (by ASE's table)."}, "notes_on_the_results": {"doubts": ["The methods give the adatom unlike spins at its lowest site, with 2.5 μB in r²SCAN+rVV10, 0.0 μB in PBEsol and 1.3 μB in RPBE."]}, "run_times": ["r²SCAN+rVV10 relaxation of a bulk metal in the DFT code (2 atoms): 12 s on 8 vCPUs (AMD EPYC).", "r²SCAN+rVV10 relaxation of a clean slab (64 atoms): 347 s on 16 vCPUs (AMD EPYC).", "search for sites and paths on the learned potential PET-MAD-S v1.6.0 (65 atoms): 158 s on 8 vCPUs (Intel Xeon).", "r²SCAN+rVV10 single points that steer the search in the DFT code, 5 runs (65 atoms): 183 to 343 s each on 16 vCPUs (AMD EPYC, AMD EPYC 9755, Intel Xeon 6975P-C).", "search for sites and paths on the learned potential PET-MAD-S v1.6.0, corrected to the DFT points so far, 3 runs (65 atoms): 336 to 384 s each on 8 vCPUs (AMD EPYC).", "r²SCAN+rVV10 points that settle a minimum, and its search for lower states, in the DFT code, 3 runs (65 atoms): 513 to 775 s each on 16 vCPUs (AMD EPYC, Intel Xeon).", "r²SCAN+rVV10 points that settle a saddle, and its search for lower states, in the DFT code, 2 runs (65 atoms): 592 to 1,456 s each on 16 vCPUs (AMD EPYC, Intel Xeon).", "r²SCAN+rVV10 single point of a clean slab, with the search for lower states, in the DFT code (64 atoms): 440 s on 16 vCPUs (AMD EPYC).", "r²SCAN+rVV10 states of a free atom in the DFT code (1 atoms): 31 s on 8 vCPUs (AMD EPYC).", "r²SCAN+rVV10 single points for the adatom's vibrations in the DFT code, 2 runs (65 atoms): 953 to 971 s each on 16 vCPUs (AMD EPYC, Intel Xeon).", "PBEsol relaxation of a bulk metal in the DFT code (2 atoms): 8 s on 8 vCPUs (AMD EPYC).", "PBEsol relaxation of a clean slab, 2 runs (64 atoms): 16 to 189 s each on 16 vCPUs (AMD EPYC).", "PBEsol single point of a clean slab, with the search for lower states, in the DFT code (64 atoms): 183 s on 16 vCPUs (AMD EPYC).", "PBEsol states of a free atom in the DFT code (1 atoms): 13 s on 8 vCPUs (AMD EPYC).", "PBEsol points that settle a minimum, and its search for lower states, in the DFT code, 2 runs (65 atoms): 558 to 762 s each on 16 vCPUs (AMD EPYC, Intel Xeon).", "PBEsol points that settle a saddle, and its search for lower states, in the DFT code, 2 runs (65 atoms): 623 to 1,726 s each on 16 vCPUs (AMD EPYC, Intel Xeon).", "RPBE relaxation of a bulk metal in the DFT code (2 atoms): 8 s on 8 vCPUs (AMD EPYC).", "RPBE relaxation of a clean slab, 2 runs (64 atoms): 16 to 186 s each on 16 vCPUs (AMD EPYC).", "RPBE single point of a clean slab, with the search for lower states, in the DFT code (64 atoms): 192 s on 16 vCPUs (AMD EPYC).", "RPBE states of a free atom in the DFT code (1 atoms): 13 s on 8 vCPUs (AMD EPYC).", "RPBE points that settle a minimum, and its search for lower states, in the DFT code, 2 runs (65 atoms): 350 to 590 s each on 16 vCPUs (AMD EPYC, Intel Xeon).", "RPBE points that settle a saddle, and its search for lower states, in the DFT code, 2 runs (65 atoms): 389 to 839 s each on 16 vCPUs (Intel Xeon)."]}